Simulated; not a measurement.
{"material": "Cu(111) on Pd₂Si(11−21) (Fe₂P structure)", "family": "metal films on silicides and a germanide", "design": {"metal": "Cu(111)", "substrate": "Pd2Si(11-21)"}, "interface": "Cu(111) on Pd₂Si(11−21) (Fe₂P structure)", "metal_structure": "fcc", "model": "A clean film on a clean face, at 0 K. It is strained to a common cell with at least six of its atoms to a layer, and never to a smaller one or a multiple of that, even where the two lattices match, so it usually meets the face at many different sites. The work of adhesion is the work to part them, or twice the metal's surface energy if that is less. The contact angle follows from it by the Young–Dupré equation.", "method": "r²SCAN+rVV10 with PAW at 450 eV, in the DFT code. The learned potential PET-MAD searched for the face's reconstruction and the film's placing, and DFT relaxed the lowest that it found, with the ceramic's lower half held and the film's outer layers rigid. There is no dipole correction. Each material's crystal and surface energy, and an insulator's band edges, were calculated once beforehand, and aren't among this design's timed runs.", "check_against_measurements": {"summary": "No measurement of wetting was found for these crystals, so the values are unchecked. On insulating oxides and halides, the same method's changes were 0.73 J/m² off, against 0.84 for predicting none.", "properties": {}}, "warnings": ["To fit the cell, the film is strained by over 7% in one direction, far more than a thick film would hold. The work to part is that strained film's, while the metal's surface energy, which sets the contact angle and caps the work of adhesion, is the unstrained one."], "work_of_adhesion_J_per_m2": 3.05, "work_to_part_J_per_m2": 3.05, "work_to_part_before_sides_relax_J_per_m2": 3.24, "work_to_part_by_PET_MAD_J_per_m2": 2.53, "given_back_as_sides_relax_J_per_m2": {"film": 0.1, "ceramic": 0.08}, "contact_angle_degrees": 50, "metal_surface_energy_J_per_m2": 1.85, "ceramic_surface_energy_mean_of_both_faces_J_per_m2": 1.76, "first_layer_above_highest_ceramic_atom_angstrom": 1.88, "first_layer_to_nearest_ceramic_atom": {"Cu–Si": {"least_angstrom": 2.24, "mean_angstrom": 2.72, "film_atoms": 19, "film_atoms_near_the_least": 11, "near_means_within_angstrom": 0.35}, "Cu–Pd": {"least_angstrom": 2.47, "mean_angstrom": 2.65, "film_atoms": 19, "film_atoms_near_the_least": 16, "near_means_within_angstrom": 0.35}}, "in_the_top_angstrom_of_a_cell_of_the_bare_face": "3 Si and 6 Pd", "area_angstrom2": 106.2, "film_principal_strains": [0.0707, -0.0488], "angle_as_laid_between_film_shortest_in_plane_bond_and_face_shortest_repeat_degrees": 8.2, "k_mesh": [3, 2, 1], "crystals": ["Pd₂Si is indexed in P-62m, with a = 6.460 Å, c = 3.479 Å, as DFT relaxed it. It started from the Crystallography Open Database's entry 9017376, which PET-MAD relaxed first."], "structure_relaxed_by_PET_MAD": {"cell_angstrom": [[-6.143, -7.239, 0.0], [8.532, -7.239, 0.0], [0.0, 0.0, 27.162]], "elements": ["Si", "Si", "Pd", "Pd", "Pd", "Pd", "Pd", "Pd", "Pd", "Pd", "Pd", "Pd", "Pd", "Pd", "Si", "Si", "Si", "Si", "Si", "Si", "Pd", "Pd", "Pd", "Pd", "Pd", "Pd", "Pd", "Pd", "Pd", "Pd", "Pd", "Pd", "Si", "Si", "Si", "Si", "Si", "Si", "Pd", "Pd", "Pd", "Pd", "Pd", "Pd", "Pd", "Pd", "Pd", "Pd", "Pd", "Pd", "Si", "Si", "Si", "Si", "Si", "Si", "Pd", "Pd", "Pd", "Pd", "Pd", "Pd", "Pd", "Pd", "Pd", "Pd", "Pd", "Pd", "Si", "Si", "Si", "Si", "Cu", "Cu", "Cu", "Cu", "Cu", "Cu", "Cu", "Cu", "Cu", "Cu", "Cu", "Cu", "Cu", "Cu", "Cu", "Cu", "Cu", "Cu", "Cu", "Cu", "Cu", "Cu", "Cu", "Cu", "Cu", "Cu", "Cu", "Cu", "Cu", "Cu", "Cu", "Cu", "Cu", "Cu", "Cu", "Cu", "Cu", "Cu", "Cu", "Cu", "Cu", "Cu", "Cu", "Cu", "Cu", "Cu", "Cu", "Cu", "Cu", "Cu", "Cu", "Cu", "Cu", "Cu", "Cu", "Cu", "Cu", "Cu", "Cu", "Cu", "Cu", "Cu", "Cu", "Cu", "Cu", "Cu", "Cu", "Cu", "Cu", "Cu", "Cu", "Cu", "Cu", "Cu", "Cu", "Cu"], "positions_angstrom": [[-1.521, -1.811, 5.525], [-0.327, -9.05, 5.525], [-0.013, -0.024, 5.5], [1.182, -7.264, 5.5], [4.132, -12.404, 5.972], [2.937, -5.165, 5.972], [4.693, -9.538, 5.963], [-2.645, -9.538, 5.963], [-1.629, -4.176, 5.966], [-0.435, -11.416, 5.966], [-1.396, -6.992, 6.527], [5.941, -6.992, 6.527], [1.877, -9.752, 6.533], [0.682, -2.513, 6.533], [0.464, -5.203, 6.469], [1.658, -12.442, 6.469], [3.345, -7.63, 6.421], [-3.992, -7.63, 6.421], [-3.29, -3.886, 7.716], [4.047, -3.886, 7.716], [-1.73, -2.042, 7.933], [-0.535, -9.281, 7.933], [2.422, -14.372, 8.315], [1.227, -7.132, 8.315], [2.915, -11.584, 8.343], [1.72, -4.345, 8.343], [-3.389, -6.259, 8.31], [3.948, -6.259, 8.31], [-1.059, -4.653, 8.727], [0.136, -11.892, 8.727], [4.114, -9.042, 8.727], [-3.224, -9.042, 8.727], [6.058, -7.273, 8.978], [-1.279, -7.273, 8.978], [0.37, -2.446, 8.978], [1.565, -9.686, 8.978], [-4.972, -5.854, 10.194], [2.352, -5.849, 10.152], [-3.399, -3.981, 10.229], [3.922, -3.981, 10.256], [-1.589, -1.893, 10.742], [-0.406, -9.133, 10.736], [0.02, -6.349, 10.739], [7.408, -6.35, 10.721], [2.278, -8.214, 10.684], [1.086, -0.981, 10.727], [2.405, -11.044, 11.114], [1.162, -3.802, 11.098], [-2.776, -6.596, 11.095], [4.617, -6.634, 11.054], [4.454, -9.164, 11.291], [-2.864, -9.156, 11.332], [-1.316, -4.396, 11.346], [-0.1, -11.616, 11.307], [-0.475, -0.636, 12.715], [0.722, -7.853, 12.644], [-5.012, -6.054, 12.904], [2.348, -6.017, 12.64], [4.946, -10.94, 13.12], [3.947, -3.787, 13.184], [5.718, -8.287, 13.203], [-1.606, -8.142, 13.181], [-0.729, -2.976, 13.213], [0.447, -10.17, 13.214], [2.931, -8.789, 13.282], [-4.337, -8.82, 13.318], [-0.25, -5.685, 13.402], [0.681, -12.997, 13.286], [2.504, -11.207, 13.578], [1.505, -3.939, 13.593], [-2.63, -5.932, 13.543], [4.472, -6.285, 13.579], [2.411, -18.233, 15.581], [3.456, -15.881, 15.686], [-1.476, -20.887, 15.492], [-0.104, -18.569, 15.44], [3.968, -20.059, 15.445], [5.051, -17.714, 15.524], [6.08, -15.526, 15.567], [1.155, -20.61, 15.661], [5.515, -21.872, 15.458], [6.619, -19.537, 15.561], [7.686, -17.271, 15.446], [2.837, -22.316, 15.178], [6.948, -23.849, 15.424], [8.088, -21.477, 15.542], [9.231, -19.133, 15.568], [4.291, -24.21, 15.536], [0.965, -16.222, 15.461], [10.665, -21.128, 15.374], [5.829, -26.114, 15.603], [1.182, -18.934, 17.594], [2.31, -16.661, 17.617], [3.498, -14.3, 17.576], [-1.388, -19.265, 17.584], [2.732, -20.77, 17.53], [3.867, -18.514, 17.574], [4.974, -16.231, 17.62], [-0.029, -21.222, 17.626], [4.181, -22.652, 17.485], [5.36, -20.392, 17.546], [6.53, -18.055, 17.558], [1.578, -22.991, 17.466], [5.67, -24.566, 17.571], [6.83, -22.309, 17.552], [7.991, -20.003, 17.591], [9.136, -17.685, 17.57], [8.283, -24.226, 17.523], [9.478, -21.921, 17.528], [10.616, -19.612, 17.564], [-0.019, -19.631, 19.607], [1.149, -17.344, 19.607], [2.316, -15.058, 19.607], [3.484, -12.772, 19.607], [1.454, -21.536, 19.607], [2.622, -19.25, 19.607], [3.789, -16.964, 19.607], [4.956, -14.677, 19.607], [2.927, -23.441, 19.607], [4.094, -21.155, 19.607], [5.262, -18.869, 19.607], [6.429, -16.582, 19.607], [4.4, -25.346, 19.607], [5.568, -23.06, 19.607], [6.735, -20.774, 19.607], [7.902, -18.488, 19.607], [7.04, -24.965, 19.607], [8.208, -22.679, 19.607], [9.375, -20.393, 19.607], [2.52, -17.852, 21.662], [3.687, -15.566, 21.662], [-1.288, -20.52, 21.662], [-0.121, -18.234, 21.662], [3.993, -19.758, 21.662], [5.16, -17.472, 21.662], [6.328, -15.185, 21.662], [1.352, -20.139, 21.662], [5.466, -21.663, 21.662], [6.633, -19.377, 21.662], [7.8, -17.09, 21.662], [2.825, -22.044, 21.662], [6.938, -23.568, 21.662], [8.106, -21.282, 21.662], [9.273, -18.996, 21.662], [4.298, -23.949, 21.662], [1.047, -15.947, 21.662], [10.746, -20.901, 21.662], [5.771, -25.854, 21.662]]}, "structure_relaxed_by_DFT": {"cell_angstrom": [[-6.143, -7.239, 0.0], [8.532, -7.239, 0.0], [0.0, 0.0, 27.162]], "elements": ["Si", "Si", "Pd", "Pd", "Pd", "Pd", "Pd", "Pd", "Pd", "Pd", "Pd", "Pd", "Pd", "Pd", "Si", "Si", "Si", "Si", "Si", "Si", "Pd", "Pd", "Pd", "Pd", "Pd", "Pd", "Pd", "Pd", "Pd", "Pd", "Pd", "Pd", "Si", "Si", "Si", "Si", "Si", "Si", "Pd", "Pd", "Pd", "Pd", "Pd", "Pd", "Pd", "Pd", "Pd", "Pd", "Pd", "Pd", "Si", "Si", "Si", "Si", "Si", "Si", "Pd", "Pd", "Pd", "Pd", "Pd", "Pd", "Pd", "Pd", "Pd", "Pd", "Pd", "Pd", "Si", "Si", "Si", "Si", "Cu", "Cu", "Cu", "Cu", "Cu", "Cu", "Cu", "Cu", "Cu", "Cu", "Cu", "Cu", "Cu", "Cu", "Cu", "Cu", "Cu", "Cu", "Cu", "Cu", "Cu", "Cu", "Cu", "Cu", "Cu", "Cu", "Cu", "Cu", "Cu", "Cu", "Cu", "Cu", "Cu", "Cu", "Cu", "Cu", "Cu", "Cu", "Cu", "Cu", "Cu", "Cu", "Cu", "Cu", "Cu", "Cu", "Cu", "Cu", "Cu", "Cu", "Cu", "Cu", "Cu", "Cu", "Cu", "Cu", "Cu", "Cu", "Cu", "Cu", "Cu", "Cu", "Cu", "Cu", "Cu", "Cu", "Cu", "Cu", "Cu", "Cu", "Cu", "Cu", "Cu", "Cu", "Cu", "Cu"], "positions_angstrom": [[-1.521, -1.811, 5.525], [-0.327, -9.05, 5.525], [-0.013, -0.024, 5.5], [1.182, -7.264, 5.5], [4.132, -12.404, 5.972], [2.937, -5.165, 5.972], [4.693, -9.538, 5.963], [-2.645, -9.538, 5.963], [-1.629, -4.176, 5.966], [-0.435, -11.416, 5.966], [-1.396, -6.992, 6.527], [5.941, -6.992, 6.527], [1.877, -9.752, 6.533], [0.682, -2.513, 6.533], [0.464, -5.203, 6.469], [1.658, -12.442, 6.469], [3.345, -7.63, 6.421], [-3.992, -7.63, 6.421], [-3.29, -3.886, 7.716], [4.047, -3.886, 7.716], [-1.73, -2.042, 7.933], [-0.535, -9.281, 7.933], [2.422, -14.372, 8.315], [1.227, -7.132, 8.315], [2.915, -11.584, 8.343], [1.72, -4.345, 8.343], [-3.389, -6.259, 8.31], [3.948, -6.259, 8.31], [-1.059, -4.653, 8.727], [0.136, -11.892, 8.727], [4.114, -9.042, 8.727], [-3.224, -9.042, 8.727], [6.058, -7.273, 8.978], [-1.279, -7.273, 8.978], [0.37, -2.446, 8.978], [1.565, -9.686, 8.978], [-4.966, -5.851, 10.18], [2.36, -5.846, 10.133], [-3.394, -3.984, 10.217], [3.933, -3.984, 10.226], [-1.604, -1.874, 10.731], [-0.409, -9.125, 10.73], [0.036, -6.332, 10.723], [7.419, -6.332, 10.707], [2.278, -8.204, 10.676], [1.09, -0.97, 10.715], [2.396, -11.027, 11.102], [1.176, -3.787, 11.099], [-2.758, -6.603, 11.078], [4.625, -6.644, 11.046], [4.433, -9.178, 11.268], [-2.874, -9.169, 11.302], [-1.3, -4.382, 11.281], [-0.112, -11.62, 11.286], [-0.495, -0.658, 12.666], [0.711, -7.858, 12.605], [-5.039, -6.07, 12.799], [2.335, -6.021, 12.601], [4.904, -10.932, 13.091], [3.93, -3.759, 13.124], [5.692, -8.288, 13.176], [-1.625, -8.132, 13.155], [-0.755, -2.989, 13.165], [0.437, -10.181, 13.179], [2.904, -8.806, 13.256], [-4.345, -8.851, 13.281], [-0.268, -5.692, 13.374], [0.651, -13.014, 13.252], [2.479, -11.238, 13.552], [1.483, -3.952, 13.563], [-2.653, -5.901, 13.48], [4.447, -6.28, 13.543], [2.404, -18.212, 15.521], [3.447, -15.857, 15.628], [-1.491, -20.863, 15.406], [-0.104, -18.566, 15.372], [3.966, -20.037, 15.398], [5.042, -17.697, 15.459], [6.05, -15.51, 15.505], [1.142, -20.616, 15.604], [5.511, -21.856, 15.399], [6.617, -19.523, 15.498], [7.655, -17.25, 15.366], [2.855, -22.3, 15.107], [6.937, -23.848, 15.367], [8.075, -21.465, 15.49], [9.221, -19.106, 15.498], [4.291, -24.197, 15.486], [0.958, -16.202, 15.387], [10.653, -21.111, 15.318], [5.811, -26.106, 15.55], [1.176, -18.926, 17.522], [2.306, -16.645, 17.542], [3.498, -14.279, 17.496], [-1.387, -19.248, 17.504], [2.734, -20.761, 17.454], [3.868, -18.502, 17.501], [4.968, -16.217, 17.553], [-0.04, -21.206, 17.552], [4.178, -22.644, 17.414], [5.363, -20.381, 17.48], [6.527, -18.043, 17.481], [1.567, -22.98, 17.386], [5.67, -24.557, 17.508], [6.824, -22.298, 17.483], [7.989, -19.988, 17.522], [9.123, -17.672, 17.496], [8.284, -24.214, 17.448], [9.47, -21.909, 17.458], [10.602, -19.6, 17.487], [-0.001, -19.643, 19.526], [1.167, -17.357, 19.526], [2.334, -15.071, 19.526], [3.502, -12.785, 19.526], [1.472, -21.548, 19.526], [2.64, -19.262, 19.526], [3.807, -16.976, 19.526], [4.974, -14.69, 19.526], [2.945, -23.453, 19.526], [4.113, -21.167, 19.526], [5.28, -18.881, 19.526], [6.448, -16.595, 19.526], [4.418, -25.358, 19.526], [5.586, -23.072, 19.526], [6.753, -20.786, 19.526], [7.92, -18.5, 19.526], [7.058, -24.977, 19.526], [8.226, -22.691, 19.526], [9.393, -20.405, 19.526], [2.538, -17.865, 21.582], [3.705, -15.579, 21.582], [-1.27, -20.532, 21.582], [-0.102, -18.246, 21.582], [4.011, -19.77, 21.582], [5.178, -17.484, 21.582], [6.346, -15.198, 21.582], [1.37, -20.151, 21.582], [5.484, -21.675, 21.582], [6.651, -19.389, 21.582], [7.818, -17.103, 21.582], [2.843, -22.056, 21.582], [6.957, -23.58, 21.582], [8.124, -21.294, 21.582], [9.292, -19.008, 21.582], [4.316, -23.961, 21.582], [1.065, -15.96, 21.582], [10.764, -20.913, 21.582], [5.789, -25.866, 21.582]]}, "run_times": ["search of a film's placings with PET-MAD (148 atoms): 129 s on 16 vCPUs (AMD EPYC).", "r²SCAN+rVV10 relaxation of a slab, 5 runs (72 to 148 atoms): 93 to 342 s each on 16 vCPUs (AMD EPYC, Intel Xeon)."]}